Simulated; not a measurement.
{"formula": "LaFe4B", "space_group": "P6/mmm", "property": "magnetic ground state among collinear orders", "method": {"name": "r²SCAN", "program": "dft", "known_error": "On metals of V to Ni other than oxides and halides in our tests, it told rightly whether a magnet has a net moment or is an antiferromagnet in 82 of 96, made strong magnets' net moments 14% too large on average, and gave moments to 13 of 22 that have no magnetic order. Its competing phases and elements may have used any of our builds. Put on one zero, their energies agreed within 0.13 meV per atom in nine of ten, but about one magnetic run in fifty ended in another state."}, "notes": ["The moments are spins alone, and a site's is that within a sphere whose radius is about 0.4 of its atom's shortest bond.", "A label such as La1 counts that element's sites, in the structure's order.", "Moments that are too large can reverse the polarisation's sign, as they do in iron.", "r²SCAN puts the magnetic metals Cr, Fe and Co too low in energy beside many of their compounds, so one that has been made can seem unstable, most of all where that element is among its competing phases.", "In our tests r²SCAN made most magnetic metals' net moments too large, a few by over half. A weak moment can be several times too large, and even a large one may not be real."], "caution": "Some of these results are doubtful; see the notes after them.", "values": {"magnetic_order": "ferromagnetic", "kind_of_order_is_decided_in_this_method": false, "net_moment_μB_per_formula_unit": 8.64, "magnetisation_T": 1.2, "site_moments_μB": {"La1": -0.33, "La2": -0.27, "Fe1": 2.84, "Fe2": 2.35, "B": -0.22}, "spin_polarisation_at_fermi_level_percent": -21, "list_of_orders": [{"order": "parallel spins", "energy_meV_per_magnetic_atom": 0}, {"order": "spins opposed in none of the Fe1–Fe2 pairs at 2.54 Å, none of the Fe1–Fe1 pairs at 3.02 Å and all of the Fe2–Fe2 pairs at 3.02 Å", "energy_meV_per_magnetic_atom": 3.7}, {"order": "spins opposed in 1/6 of the Fe1–Fe2 pairs at 2.54 Å, none of the Fe1–Fe1 pairs at 3.02 Å and 1/3 of the Fe2–Fe2 pairs at 3.02 Å", "energy_meV_per_magnetic_atom": 86}, {"order": "spins opposed in all of the Fe1–Fe2 pairs at 2.54 Å, none of the Fe1–Fe1 pairs at 3.02 Å and all of the Fe2–Fe2 pairs at 3.02 Å", "energy_meV_per_magnetic_atom": 268}]}, "structure": {"cell": {"a": 5.23, "c": 7.113}, "sites": [["La", "1a", 0, 0, 0], ["La", "1b", 0, 0, 0.5], ["Fe", "2c", "1/3", "2/3", 0], ["Fe", "6i", 0.5, 0, 0.2875], ["B", "2d", "1/3", "2/3", 0.5]], "relaxed_in": "r²SCAN", "starting_structure": "a calculated one from the Alexandria database"}, "ground_state": {"method": "r²SCAN", "program": "dft", "energy_above_hull_meV_per_atom": 105}, "notes_on_the_results": {"notes": ["By their coarse meshes of k-points, the list's energies can be several meV off.", "The polarisation is averaged over about 0.1 eV, and is negative since it favours the minority spin.", "The magnetic order is undecided, since the lowest states are too close to rank with confidence. One of them has opposed spins and no net moment, and the values are for another. The opposed moments on La are too small to count in the order's name, and over 0.5 μB they would make it ferrimagnetic.", "This is the lowest state found from 33 collinear starts. The list's distances and energies, per Fe, are from rougher runs with fewer k-points, on the structure relaxed from parallel spins. With the two compared states relaxed and with the full k-points, the best other state lies 1.1 meV per Fe higher. The list leaves out further states, from +105 up."]}}